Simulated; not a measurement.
{"formula": "Ti12Zn3Ga", "space_group": "P4/mmm", "property": "altermagnetism and spin splitting", "method": {"name": "r²SCAN", "program": "dft", "known_error": "Its classing of a given order agreed with a second analysis for all 137 antiferromagnets in our tests, so it is as sure as the calculated order and structure."}, "notes": ["The remaining notes are on the crystal's structure and ground state.", "r²SCAN can give a metal moments that are too large, or that the real one lacks, and can choose the wrong order."], "values": {"is_altermagnet": false, "largest_spin_moment_within_a_sphere_μB": 0.61, "best_other_order_less_best_altermagnet_meV_per_magnetic_atom": -11}, "structure": {"cell": {"a": 4.022, "c": 15.971}, "sites": [["Ti", "1a", 0, 0, 0], ["Ti", "1b", 0, 0, 0.5], ["Ti", "2g", 0, 0, 0.2497], ["Ti", "4i", 0, 0.5, 0.1251], ["Ti", "4i", 0, 0.5, 0.3754], ["Zn", "1c", 0.5, 0.5, 0], ["Zn", "2h", 0.5, 0.5, 0.2495], ["Ga", "1d", 0.5, 0.5, 0.5]], "relaxed_in": "r²SCAN", "starting_structure": "a calculated one from the Alexandria database"}, "ground_state": {"method": "r²SCAN", "program": "dft", "energy_above_hull_meV_per_atom": 16, "magnetic_order": "antiferromagnetic"}, "notes_on_the_results": {"notes": ["In the calculated order, spins are opposed in all of the Ti4–Ti4 pairs at 2.84 Å and in all of the Ti5–Ti5 pairs at 2.84 Å. An element's sites are numbered as they come in the structure. The real crystal's pattern can be another.", "It isn't an altermagnet, since an inversion takes one spin's atoms to the other's, which makes the two spins' bands the same at every k-point. Of the orders that were searched, the best altermagnet lies 11 meV per magnetic atom higher. That compares the best order of each sort on the structure and k-points of the search's rougher runs, and so leaves out what each gains by relaxing."]}}